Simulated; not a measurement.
{"formula": "SrRuO3", "space_group": "Pnma", "property": "pair of antisites", "of": {"defect": "Ru and Sr on each other's sites", "charge": 0}, "method": {"name": "r²SCAN supercell, relaxed in a fixed cell", "program": "dft", "known_error": "It wasn't checked against measurement; in seven tests a larger cell changed it by up to 0.34 eV, and may change it by more where the two atoms aren't neighbours or leave their sites."}, "notes": ["Two nearby atoms of unlike elements, from among Ru and Sr, were exchanged in a ferromagnetic supercell of 80 atoms that repeats every 11.1 Å, and all atoms were relaxed in the fixed cell.", "The remaining notes are on the crystal's structure and ground state.", "Without a U, r²SCAN can turn an insulating oxide or halide with moments into a metal.", "r²SCAN can give a metal moments that are too large, or that the real one lacks, and can choose the wrong order."], "caution": "The crystal's structure or ground state is in some doubt; see the notes after the results.", "structure": {"cell": {"a": 5.543, "b": 7.848, "c": 5.579}, "sites": [["Sr", "4c", 0.0227, 0.25, 0.4968], ["Ru", "4a", 0, 0, 0], ["O", "4c", 0.4957, 0.25, 0.556], ["O", "8d", 0.2206, 0.5291, 0.7208]], "relaxed_in": "r²SCAN", "starting_structure": "a calculated one from the Materials Project"}, "values": {"energy_to_exchange_two_nearby_atoms_eV": 4.89}, "ground_state": {"method": "r²SCAN", "program": "dft", "energy_above_hull_meV_per_atom": 0, "magnetic_order": "ferromagnetic"}, "notes_on_the_results": {"notes": ["The cheapest pair is Ru–Sr (3.50 Å), whose exchange takes 4.89 eV.", "The mean distance to the atoms that were nearest to each site goes from 1.99 to 2.31 Å with Sr on Ru's site and from 2.64 to 2.40 Å with Ru on Sr's site. The distances that shorten by 0.4 Å or more, to under 3.6 Å, are 1 Ru–Ru from 3.29 to 2.77 Å, 1 O–Ru from 2.51 to 2.01 Å, 3 O–Ru from 2.70 to 2.07 Å, 1 Ru–Sr from 3.93 to 3.50 Å, 2 O–Ru from 4.19 to 3.49 Å, 1 O–O from 3.47 to 2.76 Å and 4 more, which may include new bonds. One O atom moves by 1.1 Å.", "The exchanged atoms' moments: Ru +0.7 μB, against +1.1 on its own site. Each is counted in a sphere whose size follows the atom's shortest bond, so part of a change can come from that.", "A learned potential (PET-OMat) gave DFT its first guesses, and found no other low minimum by pushing the atoms around this pair, leaving aside any in which it goes back. Also relaxed: Ru–Sr (3.43 Å), 0.06 eV higher; Ru–Sr (3.40 Å), 0.20 eV higher; Ru–Sr (3.29 Å) from its first guess, 0.47 eV higher; Ru–Sr (3.29 Å) from a pushed guess, 0.61 eV higher.", "The remaining notes are on the crystal's structure and ground state.", "The ground state leaves out spin–orbit coupling, which is strong on Ru, and can change or remove the moments, and with them the order and any gap."]}, "run_times": {"this_property": ["The learned potential PET-OMat, relaxations of a supercell with an antisite pair (80 atoms, 4 defect positions): 91 s on 16 vCPUs (AMD EPYC).", "r²SCAN relaxation in a fixed cell, 6 runs (80 atoms, 16 k-points, spin-polarised): from 15 min (8 steps) to 1.9 h (20 steps) on 16 vCPUs, summing to 4.7 h.", "r²SCAN relaxation in a fixed cell (80 atoms, 16 k-points, spin-polarised, 8 steps): 87 min on 32 vCPUs (Intel Xeon).", "r²SCAN single point, with its SCF unconverged (80 atoms, 16 k-points, spin-polarised): 28 min on 16 vCPUs (AMD EPYC).", "r²SCAN single point, 3 runs (80 atoms, spin-polarised): from 13 min (16 k-points) to 26 min (144 k-points) on 32 vCPUs (AMD EPYC), summing to 59 min.", "r²SCAN single point, 5 runs (spin-polarised): from 35 s (20 atoms, 576 k-points) to 9.7 min (80 atoms, 16 k-points) on 16 vCPUs, summing to 27 min.", "r²SCAN single point (20 atoms, 64 k-points, spin-polarised): 19 s on 4 vCPUs (AMD EPYC).", "r²SCAN relaxation in a fixed cell, with its SCF unconverged (80 atoms, 16 k-points, spin-polarised): 19 min on 16 vCPUs (AMD EPYC).", "Together these used 174 vCPU-hours.", "Its runs, timed or not, include those on the perfect crystal."]}}